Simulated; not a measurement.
{"formula": "Ba2Sr3Ge3Si4", "space_group": "P-62m", "property": "band gap", "method": {"name": "HSE06, without phonons or spin–orbit coupling", "program": "dft", "known_error": "In our tests HSE06 closed several narrow gaps, of up to 0.3 eV, and an optical one of 0.75 eV. A zero can also be false where the real crystal has a lower symmetry."}, "structure": {"cell": {"a": 9.454, "c": 4.216}, "sites": [["Ba", "2c", "1/3", "2/3", 0], ["Sr", "3g", 0.2562, 0, 0.5], ["Ge", "3g", 0.5961, 0, 0.5], ["Si", "1a", 0, 0, 0], ["Si", "3f", 0.744, 0, 0]], "relaxed_in": "r²SCAN", "starting_structure": "a calculated one, made by putting other elements into a structure from the Materials Project or the Crystallography Open Database and relaxing it with the learned potential PET-OMat"}, "values": {"band_gap_eV": 0.0}, "ground_state": {"method": "r²SCAN", "program": "dft", "energy_above_hull_meV_per_atom": 2, "band_gap_eV": 0.0, "magnetic_order": "none"}, "run_times": {"this_property": ["HSE06 single point with band energies (12 atoms, 63 k-points, bands at 6 k-points): 60 s on 16 vCPUs (AMD EPYC)."]}}